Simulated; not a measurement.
{"formula": "C4H14Cl4HgN2", "space_group": "P2_1/c", "property": "effective masses", "method": {"name": "r²SCAN+rVV10 without spin–orbit coupling or phonons, as the bare bands' conductivity masses, averaged over each edge's carriers at 300 K", "program": "The DFT code and BoltzTraP2 26.3.1", "known_error": "In our tests against HSE06 with spin–orbit coupling, r²SCAN's mean masses were 8% off for the electrons of 12 semiconductors and 13% off for the holes of nine, which were mostly too light."}, "notes": ["The layers lie in the bc plane.", "A carrier's mass is the harmonic mean over directions.", "The distance to the next band is the least at one k-point, among the states within 0.1 eV of the edge.", "Spin–orbit coupling on its heavy atoms can change the masses markedly.", "Coordinates of k are in the reciprocal axes of the conventional cell.", "The remaining notes are on the crystal's structure and ground state.", "The gap in r²SCAN+rVV10 is typically 20 to 30% too narrow, by our tests."], "values": {"electron_mass_mₑ": 1.1, "electron_masses_by_direction_mₑ": {"at 13° from c": 0.77, "along b": 0.96, "at 13° from the normal to the bc plane": 1.9}, "electron_mass_within_layers_mₑ": 0.87, "electron_density_of_states_mass_mₑ": 1.1, "effective_density_of_conduction_states_at_300_K_per_cm3": 2.9e+19, "conduction_bottom_at": "Γ", "distance_to_the_next_conduction_band_eV": 1.64, "hole_mass_mₑ": 1.8, "hole_masses_by_direction_mₑ": {"at 8° from c": 1.3, "along b": 1.5, "at 8° from the normal to the bc plane": 4.4}, "hole_mass_within_layers_mₑ": 1.4, "hole_density_of_states_mass_mₑ": 2.9, "effective_density_of_valence_states_at_300_K_per_cm3": 1.2e+20, "valence_top_at": "zone-boundary point k = (0.5, 0, 0)", "distance_to_the_next_valence_band_eV": 0.0}, "structure": {"cell": {"a": 9.042, "b": 7.656, "c": 7.957, "beta": 103.21}, "sites": [["N", "4e", 0.2199, 0.0356, 0.5626], ["H", "4e", 0.1494, 0.045, 0.6469], ["H", "4e", 0.1601, 0.5249, 0.9519], ["H", "4e", 0.2445, 0.163, 0.5352], ["H", "4e", 0.3176, 0.6957, 0.1699], ["H", "4e", 0.4006, 0.6428, 0.8958], ["H", "4e", 0.4141, 0.5044, 0.2605], ["H", "4e", 0.4498, 0.181, 0.4242], ["Hg", "2a", 0, 0, 0], ["C", "4e", 0.3586, 0.5683, 0.1401], ["C", "4e", 0.4633, 0.5858, 0.0174], ["Cl", "4e", 0.0389, 0.7346, 0.7711], ["Cl", "4e", 0.2789, 0.0521, 0.0587]], "relaxed_in": "r²SCAN+rVV10", "starting_structure": "a measured one from the Crystallography Open Database"}, "ground_state": {"method": "r²SCAN+rVV10", "program": "dft", "energy_above_hull_meV_per_atom": 45, "magnetic_order": "none"}, "run_times": {"this_property": ["r²SCAN+rVV10 single point with band energies, 6 runs (50 atoms, 3×3×3 k-mesh): from 15 s (bands at 33 k-points) to 39 s (bands at 320 k-points) on 16 vCPUs (AMD EPYC), summing to 3.1 min.", "BoltzTraP2, band interpolation and Boltzmann transport (50 atoms, 3 bands, 712 irreducible k-points): 13 s on 4 vCPUs (AMD EPYC).", "Together these used 51 vCPU-minutes."]}}